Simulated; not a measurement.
{"formula": "Mg2ZnSeS2", "space_group": "Cmc2_1", "property": "point defect", "of": {"defect": "Se on S's site"}, "method": {"name": "r²SCAN supercell at one k-point, searched from several starting structures in PBEsol, corrected for its size, and set against HSE06's band edges", "program": "VASP 6.6.1, with our DFT code for the band edges and the permittivity, and pydefect 0.10.1 for the correction", "known_error": "This sort of defect wasn't checked systematically, but donors' levels deeper than 0.1 eV were 0.4 eV from measured ones on average, and anion vacancies' 0.6 eV; formation energies were 0.5 eV off for Schottky and Frenkel pairs, nearly all in halides, and a like calculation of neutral oxygen vacancies was 0.8 eV off."}, "notes": ["Charges from +4 to −2 were calculated, in a supercell of 48 atoms whose images lie 9.6 Å apart. There, at one mean-value k-point, away from Γ, VASP relaxed 24 defect structures with PBEsol, and then, with r²SCAN, the best at each charge that the defect held. A relaxation stops, often at its first step in the second functional, once it is predicted to gain under 4 meV more in the first or 8 meV in the second, and that gain is counted. One that runs out of steps may have up to 50 meV left. The size correction (after Kumagai and Oba) uses a static permittivity of 7.0 to 7.6 by axis.", "An electron that might trap itself beside it wasn't sought. Only the nearest neighbours are listed, so longer bonds may be left out. HSE06 often makes so wide a gap too narrow, by a few tenths of an eV or, in the widest, by over 2 eV, so levels may lie further from one edge or both than is given, and one just inside the true gap may be missed. The edges' error also passes into the formation energies of charged states, and of those with a shallow or localised carrier.", "The remaining notes are on the crystal's structure and ground state.", "The gap in r²SCAN is typically 20 to 30% too narrow, by our tests."], "caution": "Some of these results are doubtful; see the notes after them.", "values": {"host_band_gap_eV": 3.81, "stable_charges": [0], "transition_levels": [], "formation_energy_with_fermi_level_at_valence_band_top_eV": {"0": -0.04, "-1": 4.66}, "formation_energy_with_fermi_level_in_mid_gap_eV": -0.04, "growth_for_these_energies": {"favours_the_defect": "most", "chemical_potentials_from_elements_at_0_K_eV": {"Se": -0.03, "S": -0.44}, "in_equilibrium_with": ["the phases into which the crystal would decompose, in its place", "solid MgS from the Materials Project", "solid MgSe from the Materials Project"]}, "opposite_growth": {"chemical_potentials_from_elements_at_0_K_eV": {"Se": 0.0, "S": -0.26}, "in_equilibrium_with": ["the phases into which the crystal would decompose, in its place", "solid ZnSe from the Materials Project", "solid ZnS from the Materials Project"], "adds_to_formation_energy_eV": 0.15}}, "structure": {"cell": {"a": 11.991, "b": 6.971, "c": 6.532}, "sites": [["Mg", "8b", 0.1706, 0.1625, 0], ["Zn", "4a", 0, 0.3251, 0.4845], ["Se", "4a", 0, 0.3421, 0.8607], ["S", "8b", 0.163, 0.1692, 0.3759]], "relaxed_in": "r²SCAN", "starting_structure": "a calculated one from the Alexandria database"}, "ground_state": {"method": "r²SCAN", "program": "our DFT code", "energy_above_hull_meV_per_atom": 36, "magnetic_order": "none"}, "notes_on_the_results": {"notes": ["Aligned by the mean electrostatic potential, HSE06's valence-band top lies 0.40 eV below r²SCAN's, and its conduction-band bottom 0.04 eV above r²SCAN's, whose gap is 3.37 eV with the supercell's settings. Unless it is said below, a deep level stays put while those edges move, so its depth changes by that edge's shift.", "At a charge of 0, it has 1 Zn at 2.44 Å and 3 Mg at 2.55 Å, where S had 1 Zn at 2.35 Å and 3 Mg at 2.45 Å. At a charge of +1 the defect has the localised hole. It is shared by two Se, which close from 3.95 to 3.69 Å and hold 36% and 24% of its orbital.", "These energies put the crystal 36 meV per atom above its competing phases of other formulas, so it is taken as level with them, which narrows the chemical potentials' range or fixes them.", "The following capture's numbers are only for information, and aren't settled, since the energy of one of its two charges isn't. At a charge of +1 the defect can capture an electron from the conduction-band bottom, which frees 3.63 eV. The atoms then move, by 3.3 amu^½ Å in mass-weighted distance, and give 0.44 eV to phonons, so the emission peaks at 3.19 eV. Of that relaxation, 0.14 eV is the correction for the cell's size, mostly for the ions' polarisation beyond it. The motion and its forces are only those within the cell. By the forces that set off that motion, the phonons' mean energy is 30 meV, and so the Huang–Rhys factor is 15. That makes the band 0.27 eV wide at half its height in the cold, and 0.37 eV at 300 K. The two states' parabolas cross 5.8 eV up, which is the classical barrier to capture without light. Any error in HSE06's gap passes into these energies.", "A hole traps itself beside it by 0.18 eV, and in the perfect crystal by 0.20 eV, so the defect hardly binds it, and the energy and levels at a charge of +1 aren't counted.", "These numbers aren't settled, and are only for information. With the Fermi level at the valence-band top, the formation energy came out at 0.73 eV at a charge of +2 and −0.21 eV at +1. A localised carrier's energy is from an orbital of the distorted cell without it, and moves with its band edge from r²SCAN to HSE06. Counted from the valence-band top, the runs put the level (+1/0) at 0.18 eV.", "With the Fermi level at the valence-band top, the formation energy is 8.71 eV at a charge of −2. By these runs that charge is never stable, and in a larger cell the defect may not keep it.", "When neutral it costs about nothing, so it mixes freely with the host."]}, "run_times": {"this_property": ["Our DFT code, r²SCAN single point (12 atoms, 36 k-points): 14 s on 4 vCPUs (Intel Xeon Platinum 8259CL).", "Our DFT code, HSE06 single point (12 atoms, 3×3×3 k-mesh): 29 s on 16 vCPUs (AMD EPYC).", "Our DFT code, r²SCAN single point with band energies (12 atoms, 105 k-points, bands at 4 k-points): 11 s on 4 vCPUs (Intel Xeon 6975P-C).", "Our DFT code, r²SCAN DFPT Γ-point phonons, permittivity and Born charges with their ground state (12 atoms, 36 k-points, further k-points of its own for the field's response): 39 s on 16 vCPUs (AMD EPYC).", "pydefect, finite-size charge corrections, 31 runs: 2 to 4 s each on 4 vCPUs (AMD EPYC), summing to 70 s.", "Its runs, timed or not, include those on the perfect crystal, and any on an element, but not those behind its hull of competing phases."]}}